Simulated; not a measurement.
{"formula": "Ni2TiSn", "space_group": "Fm-3m", "property": "relaxed structure and ground state", "method": {"name": "rev-vdW-DF2", "program": "VASP 6.6.1", "in_general": "The crystal is relaxed with density functional theory in VASP, a plane-wave PAW code, using rev-vdW-DF2, a nonlocal van der Waals functional, with spin. DFT starts from a learned potential's guess (PET-MAD or PET-OMat) where that lies near the starting structure, and from the starting structure too where the guess goes far. A few collinear magnetic orders are tried wherever a moment survives, and the relaxation keeps the starting symmetry unless such an order lowers it. All this is at 0 K, for perfectly ordered crystals, without zero-point energy, spin–orbit coupling or a Hubbard U. VASP gives the energies, forces and stresses, and our own optimiser moves the atoms and the cell, with the stress corrected for the finite cutoff."}, "structure": {"cell": {"a": 6.083}, "sites": [["Ni", "8c", 0.25, 0.25, 0.25], ["Ti", "4a", 0, 0, 0], ["Sn", "4b", 0.5, 0.5, 0.5]], "relaxed_in": "rev-vdW-DF2", "starting_structure": "a measured one from the Crystallography Open Database", "before_relaxation": {"space_group": "Fm-3m", "cell": {"a": 6.089}, "sites": [["Ni", "8c", 0.25, 0.25, 0.25], ["Ti", "4a", 0, 0, 0], ["Sn", "4b", 0.5, 0.5, 0.5]]}}, "values": {"volume_Å3_per_atom": 14.07, "density_g_per_cm3": 8.38, "formation_energy_eV_per_atom": -0.456, "band_gap_eV": 0.0, "magnetic_order": "none"}, "measured": ["Measured at an unlisted temperature: a = 6.089 Å (Jeitschko, Metallurgical Transactions 1, 3159, 1970; COD 1538588). The relaxed volume is 0.3% smaller."], "notes_on_the_results": {"notes": ["Relaxed Ni₂TiSn: space group Fm-3m, 4 atoms in the primitive cell, 14.07 Å³ per atom, 8.38 g/cm³", "Neighbours: Ni has 4 Ti at 2.63 Å, 4 Sn at 2.63 Å and 6 Ni at 3.04 Å. Ti has 8 Ni at 2.63 Å and 6 Sn at 3.04 Å. Sn has 8 Ni at 2.63 Å and 6 Ti at 3.04 Å.", "Formation energy: −0.456 eV per atom, from ferromagnetic fcc Ni (space group Fm-3m), ω-Ti (space group P6/mmm; rev-vdW-DF2 puts this form 11 meV per atom lower than hcp Ti) and grey Sn (space group Fd-3m).", "Magnetism: no moments. No lower state came from starting with parallel or opposed spins.", "Band gap (rev-vdW-DF2): none, so it is a metal. The density of states at the Fermi level, averaged over about 0.1 eV, is 0.63 per eV per atom."]}, "run_times": {"this_calculation": ["VASP, rev-vdW-DF2 single point, 8 runs (light settings): from 18 s (4 atoms, 432 k-points) to 1.7 min (8 atoms, 256 k-points, spin-polarised) on 16 vCPUs, summing to 5.9 min.", "The learned potential PET-OMat, finite-difference Hessian to precondition DFT's relaxation, 2 runs (4 atoms): 7 s each on 4 vCPUs (Intel Xeon).", "VASP, rev-vdW-DF2 relaxation, 2 runs (4 atoms): 61 s (7×7×7 k-mesh, 3 steps) and 4.2 min (2,000 k-points, 5 steps) on 16 vCPUs.", "VASP, rev-vdW-DF2 single point with band energies (4 atoms, 9×9×9 k-mesh, bands at 72 k-points): 71 s on 16 vCPUs (AMD EPYC).", "Together these used 3.3 vCPU-hours."]}}